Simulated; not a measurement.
{"formula": "WCoRuIr", "space_group": "Pmmm", "property": "electric field gradients and quadrupole couplings", "method": {"name": "r²SCAN", "program": "dft", "known_error": "These runs use the DFT code's usual PAW data, as the ground state did."}, "notes": ["The gradients are for atoms at rest. Vzz is the tensor's principal value of largest size. A coupling is the size of eQVzz/h, for the isotope's tabulated quadrupole moment Q (Stone, IAEA, INDC(NDS)-0833, 2021).", "Spin–orbit coupling is left out, which can move the gradients at and beside W and Ir. In our tests it moved some heavy elements' by next to nothing, and Bi's in Bi₂Se₃ by over half.", "We haven't compared a gradient at W with measurement, so the known error doesn't cover it.", "The gradients are those of the magnetic state, whose order, uneven filling of the orbitals or slight distortion can give a site a gradient or an asymmetry that the structure's symmetry forbids. Where it makes a site's atoms differ, the largest is given. An NQR line leaves out the hyperfine field of that order, which would split it.", "The remaining notes are on the crystal's structure and ground state.", "r²SCAN puts the magnetic metals Cr, Fe and Co too low in energy beside many of their compounds, so one that has been made can seem unstable, most of all where that element is among its competing phases."], "caution": "Some of these results are doubtful; see the notes after them.", "structure": {"cell": {"a": 3.715, "b": 3.77, "c": 3.837}, "sites": [["W", "1a", 0, 0, 0], ["Co", "1g", 0, 0.5, 0.5], ["Ru", "1f", 0.5, 0.5, 0], ["Ir", "1d", 0.5, 0, 0.5]], "relaxed_in": "r²SCAN", "starting_structure": "a calculated one from the Alexandria database"}, "values": {"sites": {"W": {"Vzz_1e21_V_per_m2": -5.63, "asymmetry": 0.68}, "Co": {"Vzz_1e21_V_per_m2": -0.94, "asymmetry": 0.18, "isotope": "59Co", "quadrupole_coupling_size_MHz": 9.52, "highest_NQR_line_MHz": 2.03}, "Ru": {"Vzz_1e21_V_per_m2": 4.04, "asymmetry": 0.1, "isotope": "101Ru", "quadrupole_coupling_size_MHz": 44.9, "highest_NQR_line_MHz": 13.4}, "Ir": {"Vzz_1e21_V_per_m2": -7.52, "asymmetry": 0.9, "Vzz_axis": "along c", "isotope": "191Ir", "quadrupole_coupling_size_MHz": 148, "highest_NQR_line_MHz": 83.6}}}, "ground_state": {"method": "r²SCAN", "program": "dft", "energy_above_hull_meV_per_atom": 115, "magnetic_order": "antiferromagnetic"}, "notes_on_the_results": {"notes": ["By Löwdin's projections in the DFT code, Ir's d orbitals hold 7.89 electrons, and dxy + dx²−y² − (dxz + dyz)/2 − dz² is +0.06, with z along the axis of Vzz. These counts move charge from anions to cations, so they compare only between sites with like neighbours, and to about 0.03 electron. A positive imbalance makes Vzz more positive, but uneven p orbitals, which aren't counted, often outweigh it.", "The gradient at Ir is less sure than the known error says.", "At W, Co and Ru, a coarser mesh of k-points may change the gradient by up to a quarter, or by 0.04 × 10²¹ V/m² where it is small.", "Where the asymmetry is near 1, Vzz's sign and axis say little.", "The remaining notes are on the crystal's structure and ground state.", "Only some starts reach its moments, and DFT often gives such a metal moments that the real one lacks, so this one's may not be real."]}, "run_times": {"this_property": ["r²SCAN single point with electric field gradients (8 atoms, 3,600 k-points, spin-polarised): 1.8 min on 16 vCPUs (Intel Xeon).", "r²SCAN single point with electric field gradients on a coarser k-mesh as a check (8 atoms, 1,764 k-points, spin-polarised): 60 s on 16 vCPUs (Intel Xeon).", "r²SCAN single point (8 atoms, 2,028 k-points, spin-polarised): 3.0 min on 16 vCPUs (Intel Xeon).", "Together these used 93 vCPU-minutes."]}}